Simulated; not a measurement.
{"formula": "KNaReH9", "space_group": "Pnma", "property": "refractive index and optical absorption", "method": {"name": "r²SCAN by independent particles, moved to HSE06's gap, without excitons, local fields, phonons or spin–orbit coupling", "program": "dft", "known_error": "In our tests on 54 crystals with direct gaps over 1.2 eV, it missed the refractive index measured below the gap by 3% on average, while Abbe numbers were about a quarter too high, and absorption near the edge was often only half the measured."}, "notes": ["If p, d or f levels of Re form a band edge, spin–orbit coupling mixes them, which can brighten a weak or forbidden transition, though not one that parity forbids.", "The onsets share the error of HSE06's gap. In our tests on 19 crystals other than halides to which it gave over 6 eV, HSE06 missed the measured gap, mostly an edge of absorption, by 0.65 eV on average, and was usually too narrow.", "The remaining notes are on the crystal's structure and ground state.", "The gap in r²SCAN is typically 20 to 30% too narrow, by our tests.", "With spin–orbit coupling a gap in r²SCAN is usually too narrow, so it needn't be nearer the real one than the gap without."], "caution": "Some of these results are doubtful; see the notes after them.", "structure": {"cell": {"a": 9.122, "b": 5.386, "c": 10.078}, "sites": [["K", "4c", 0.0313, 0.25, 0.1734], ["Na", "4c", 0.1337, 0.25, 0.5748], ["Re", "4c", 0.2698, 0.25, 0.8826], ["H", "4c", 0.088, 0.25, 0.8667], ["H", "4c", 0.3383, 0.25, 0.0372], ["H", "4c", 0.3752, 0.25, 0.7484], ["H", "8d", 0.0973, 0.5299, 0.394], ["H", "8d", 0.1909, 0.0212, 0.9737], ["H", "8d", 0.2172, 0.0283, 0.7732]], "relaxed_in": "r²SCAN", "starting_structure": "a calculated one from the Materials Project"}, "values": {"refractive_index_at_long_wavelengths": 1.76, "electronic_permittivity": 3.1, "refractive_index_at_589_nm": 1.79, "refractive_index_at_589_nm_by_polarisation": {"along a": 1.79, "along b": 1.78, "along c": 1.79}, "birefringence_at_long_wavelengths": 0.012, "birefringence_at_589_nm": 0.012, "abbe_number": 40, "onset_of_direct_absorption_at_1_per_μm_eV": 6.76, "onset_above_band_gap_eV": 0.08, "onset_of_direct_absorption_at_10_per_μm_eV": 6.85, "direct_absorption_at_589_nm_per_μm": 0, "efficiency_of_an_ideal_solar_cell_0.5_μm_thick_by_direct_absorption_percent": 0.0}, "ground_state": {"method": "r²SCAN", "program": "dft", "energy_above_hull_meV_per_atom": 0, "magnetic_order": "none"}, "notes_on_the_results": {"notes": ["Every transition is moved up by 0.77 eV, which makes the least direct gap 6.72 eV, as in HSE06. The band gap in HSE06 is 6.68 eV, and without phonons nothing is absorbed between the two.", "The transition across r²SCAN's least direct gap, at Γ, is forbidden or nearly so: its Kane energy 2|p|²/m is under 0.01 eV. The first transition at that point whose mean Kane energy is 1 eV or more lies 0.37 eV higher.", "The polarisations' onsets lie close together: their spread, from where one reaches 1 per μm to where all do, is 0.03 eV.", "Up to 14 eV, the mean ε₂, smoothed, has a peak of 7.1 at 8.6 eV.", "Spin–orbit coupling, which is left out, narrows the least direct gap by 0.23 eV, and may move the onsets by as much."]}, "run_times": {"this_property": ["HSE06 single point with band energies (48 atoms, 12 k-points, bands at 8 k-points): 39 s on 16 vCPUs (AMD EPYC).", "r²SCAN single point with independent-particle optics (48 atoms, 32 k-points, 146 empty bands): 12 min on 4 vCPUs (AMD EPYC).", "r²SCAN single point with independent-particle optics (48 atoms, 32 k-points, 1 k-point for the optics, 105 empty bands): 16 s on 16 vCPUs (AMD EPYC).", "Together these used 61 vCPU-minutes."]}}